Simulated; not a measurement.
{"formula": "Co4ZnGe6", "space_group": "I-42m", "property": "optical response and colour of a metal", "method": {"name": "r²SCAN", "program": "dft", "known_error": "In our tests on 21 metals, its reflectance near 633 nm missed the measured one by 4 percentage points in the median, but by 19 to 28 in copper, TiN and AuAl₂, and in an earlier test by 38 in VN."}, "notes": ["The spectrum is that of independent particles, without local fields or spin–orbit coupling. The free electrons' damping isn't calculated, but taken as 0.1 eV. The transitions between bands are smeared by 0.1 eV, and their lifetimes, which would smooth peaks and dips, are left out.", "A reflectance is a flat surface's at normal incidence, and the colour is that of its mirror reflection in daylight. They and ε are means over polarisations. The film is free-standing and has that mean ε, and the sunlight is AM1.5G. The sphere is far smaller than the wavelength, and a value for a range is a mean over photon energy.", "The lowest plasmon is taken as the first energy at which ε₁ rises through zero with an ε₂ under 2, or under 5 if that zero is sharp. The strongest peak of energy loss can lie far higher. Over 8 eV ε₁ often grazes zero, so the plasmon can be many eV wide, and another zero could have counted. Its energy hasn't been tested against measurement.", "The remaining notes are on the crystal's structure and ground state.", "r²SCAN puts the magnetic metals Cr, Fe and Co too low in energy beside many of their compounds, so one that has been made can seem unstable, most of all where that element is among its competing phases."], "structure": {"cell": {"a": 6.054, "c": 8.632}, "sites": [["Co", "8i", 0.186, 0.186, 0.4232], ["Zn", "2a", 0, 0, 0], ["Ge", "4c", 0, 0.5, 0], ["Ge", "8i", 0.1591, 0.1591, 0.7091]], "relaxed_in": "r²SCAN", "starting_structure": "a guess, made by putting other elements into another crystal's structure, and relaxing or resizing it with learned potentials"}, "values": {"unscreened_plasma_energy_of_free_electrons_eV": 2.91, "least_unscreened_plasma_energy_over_polarisations_eV": 1.87, "polarisation_of_plasmon_and_onset": "across c", "lowest_plasmon_eV": 18.75, "interband_onset_eV": null, "reflectance_percent": {"450 nm": 48, "550 nm": 47, "633 nm": 44, "650 nm": 44}, "permittivity_at_633_nm": {"ε1": 13, "ε2": 15}, "interband_ε2": {"0.5 eV": 36, "0.75 eV": 26, "1 eV": 16, "1.25 eV": 17, "1.5 eV": 18, "2 eV": 15, "3 eV": 18, "5 eV": 14}, "colour_CIELAB": {"L*": 74, "a*": -1, "b*": -1, "C*": 2}, "sunlight_absorbed_by_an_opaque_piece_percent": 52, "daylight_through_a_10_nm_film_percent": 23, "width_of_hyperbolic_range_eV": 0.0, "absorption_of_a_small_sphere_in_water_um2_per_um3": {"400 to 700 nm": 8.8, "700 to 1350 nm": 4.9}, "mean_interband_ε2_from_800_to_2500_nm": 21}, "ground_state": {"method": "r²SCAN", "program": "dft", "energy_above_hull_meV_per_atom": 52, "magnetic_order": "none"}, "notes_on_the_results": {"notes": ["The free electrons' plasma energy is 2.91 eV (3.3 across c and 1.9 along c). The plasmon is given for light polarised across c, where the crystal conducts best. That polarisation's ε₁ first rises through zero at 0.95 eV, but with an ε₂ of 17 that is too damped to count as a plasmon. The lowest zero that is sharp, or has little loss, is the plasmon at 18.75 eV.", "Up to 8 eV, the mean ε₂ of the transitions between bands has a local peak of 21 at 4.1 eV. For light polarised across c, the ε₂ of the transitions between bands is already over 1 at 0.3 eV, the lowest energy that is looked at, so no onset is given. A clear window, in which it stays under 1 just above the plasmon, is looked for only where the plasmon lies under 5 eV.", "At 633 nm, depending on the polarisation, it reflects 45% across c and 42% along c, a contrast of 3 points.", "Between 0.5 and 5 eV, a small sphere of it in water absorbs with its most prominent peak at 1.01 eV, where its cross-section for each volume is 5.1 μm² per μm³ and ε is 2.5 + 15i for the polarisation that absorbs most. By 5 eV that cross-section has risen further, to 38. The sphere's plasmon needs ε₁ near −3.5 and a small ε₂.", "From 0.3 eV, the lowest energy that is looked at, to 0.94 eV, ε₁ is negative for one polarisation and positive for another, and that is the widest of several such stretches. But to count as hyperbolic it has to be larger in size than ε₂ in both, and no such range is 0.05 eV wide. Within that stretch it comes nearest at 0.30 eV, where ε is −63 + 100i across c and 14 + 20i along c."]}, "run_times": {"this_property": ["r²SCAN single point with independent-particle optics (11 atoms, 7×7×7 k-mesh, 152 bands, k·p interpolation between the k-points): 1.7 min on 4 vCPUs (AMD EPYC)."]}}